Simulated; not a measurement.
{"formula": "Mn5Co6Sb", "space_group": "Immm", "property": "magnetic ground state among collinear orders", "method": {"name": "r²SCAN", "program": "dft", "known_error": "On metals of V to Ni other than oxides and halides in our tests, it told rightly whether a magnet has a net moment or is an antiferromagnet in 82 of 96, made strong magnets' net moments 14% too large on average, and gave moments to 13 of 22 that have no magnetic order. Its competing phases and elements may have used any of our builds. Put on one zero, their energies agreed within 0.13 meV per atom in nine of ten, but about one magnetic run in fifty ended in another state."}, "notes": ["The moments are spins alone, and a site's is that within a sphere whose radius is about 0.4 of its atom's shortest bond.", "A label such as Mn1 counts that element's sites, in the structure's order.", "The values with spin–orbit coupling rest on a further run, with no atom moved and the spins started along c. All the others leave it out.", "The polarisation is averaged over about 0.1 eV.", "r²SCAN puts the magnetic metals Cr, Fe and Co too low in energy beside many of their compounds, so one that has been made can seem unstable, most of all where that element is among its competing phases.", "r²SCAN can give a metal moments that are too large, or that the real one lacks, and can choose the wrong order.", "r²SCAN's large moments on Mn made several metals' volumes over 5% too large in our tests."], "caution": "Some of these results are doubtful; see the notes after them.", "values": {"magnetic_order": "ferromagnetic", "kind_of_order_is_decided_in_this_method": true, "net_moment_μB_per_formula_unit": 22.0, "magnetisation_T": 1.77, "site_moments_μB": {"Mn1": 3.16, "Mn2": 3.18, "Mn3": 3.18, "Co1": 1.09, "Co2": 1.2, "Sb": -0.06}, "spin_polarisation_at_fermi_level_percent": 100, "whole_band_gap_of_the_insulating_spin_eV": 1.22, "with_spin_orbit": {"sizes_of_spin_moments_μB": {"Mn": 3.18, "Co": {"from": 1.08, "to": 1.2}}, "net_spin_moment_μB_per_formula_unit": 22.0}, "without_it_on_the_same_k_points": {"sizes_of_spin_moments_μB": {"Mn": 3.18, "Co": {"from": 1.08, "to": 1.2}}, "net_spin_moment_μB_per_formula_unit": 22.0}, "list_of_orders": [{"order": "parallel spins", "energy_meV_per_magnetic_atom": 0}, {"order": "spins opposed in all of the Co2–Mn2 pairs at 2.44 Å, none of the Co1–Mn1 pairs at 2.47 Å, none of the Co1–Mn3 pairs at 2.48 Å and 1/3 of the Co2–Mn3 pairs at 2.48 Å", "energy_meV_per_magnetic_atom": 72}, {"order": "spins opposed in none of the Co2–Mn2 pairs at 2.44 Å, all of the Co1–Mn1 pairs at 2.47 Å, none of the Co1–Mn3 pairs at 2.48 Å and none of the Co2–Mn3 pairs at 2.48 Å", "energy_meV_per_magnetic_atom": 83}]}, "structure": {"cell": {"a": 4.078, "b": 5.793, "c": 12.276}, "sites": [["Mn", "2a", 0, 0, 0], ["Mn", "4i", 0, 0, 0.331], ["Mn", "4j", 0.5, 0, 0.1676], ["Co", "4h", 0, 0.2606, 0.5], ["Co", "8l", 0, 0.245, 0.1696], ["Sb", "2d", 0.5, 0, 0.5]], "relaxed_in": "r²SCAN", "starting_structure": "a guess, made by putting other elements into another crystal's structure, and relaxing or resizing it with learned potentials"}, "ground_state": {"method": "r²SCAN", "program": "dft", "energy_above_hull_meV_per_atom": 38}, "notes_on_the_results": {"notes": ["By their coarse meshes of k-points, the list's energies can be several meV off.", "This is the lowest state found from 34 collinear starts. The list's distances and energies, per Mn or Co atom, are from rougher runs with fewer k-points, on the structure relaxed from parallel spins. With the two compared states relaxed and with the full k-points, the best other state lies 54 meV per Mn or Co atom higher. The list leaves out further states, from +112 up.", "It is a half-metal, with its gap in the minority spin."]}}